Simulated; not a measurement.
{"material": "amorphous Ge₃₀As₁₁Se₅₂S₇", "family": "selector and phase-change alloys", "design": {"base": "Se", "second": "As", "second_percent": 11, "third": "S", "third_percent": 7, "fourth": "Ge", "fourth_percent": 30}, "nominal_atomic_percent": {"As": 11.0, "Ge": 30.0, "S": 7.0, "Se": 52.0}, "method": "One cell of this glass, which learned potentials quenched from the melt and DFT then relaxed. One cell's values scatter about the glass's. The melts were cooled under a load, which was chosen to bring six trial glasses near their measured densities. So fast a quench leaves more disorder than a real glass has, and the composition may really crystallise or unmix. VASP then calculated the cells in r²SCAN+rVV10 at one k-point, without spin. A cell counts as relaxed if no force is over 0.15 eV/Å. A learned potential proposes how the ions follow a strain or a field, and directions in which it slides are pinned. That can leave one cell's modulus a fifth too high. The moduli are Voigt's averages, an upper bound. Neighbours are counted within 0.4 Å of the sum of their covalent radii but not across four-membered rings, and their means are over the atoms. The mean bond length averages each kind of bond's median. The formation energy is from the elements' crystals and molecules, whose runs had their own cutoff and k-meshes, with no correction. The electrons' responses are plain r²SCAN's. The spectrum is of independent electrons on a finer mesh, with the empty bands raised by HSE06's shift. Tauc's line is fitted where α is 100,000 to 400,000 per cm. The index is at 1550 nm, from that spectrum alone. The index leaves out the defects' absorption, below the Tauc gap or under 0.25 eV in r²SCAN. A nearly gapless cell's index can be a fifth from the others'.", "check_against_measurements": {"summary": "Against measurements on chalcogenide films and glasses, this method's mean error, and its root-mean-square error in a change, were: density 3% low and 4% (32 cases, and 1 with no value); Young's modulus 14% low and 20% (32 cases); index 7% high and 11% (18 cases); dielectric constant κ 4% high and 24% (8 cases, and 2 with no value); Tauc gap 22% low and 29% (27 cases). Over amorphous materials of all sorts, they were 1% high and 2% for 50 bond lengths, and 1% high and 13% for 53 coordination numbers. Between like materials the Tauc gap did no better than predicting no change. There were too few cases to judge dielectric constant κ. No formation energy or thermal conductivity was compared.", "properties": {"density": {"bar": "met", "least_change_taken_as_resolved": "10%"}, "Young's modulus": {"bar": "missed, with an error in a change of 20%, against a bar of 13% and 44% for predicting no change", "least_change_taken_as_resolved": "22%"}, "refractive index": {"bar": "missed, with an error in a change of 11%, against a bar of 3.5% and 22% for predicting no change", "least_change_taken_as_resolved": "13%"}, "mean bond length": {"bar": "missed, with an error in a change of 2.7% among films, against a bar of 2% and 22% for predicting no change", "least_change_taken_as_resolved": "4%"}, "mean coordination number": {"bar": "missed, with an error in a change of 13% (15% among films), against a bar of 10% and 69% for predicting no change", "least_change_taken_as_resolved": "17%"}}, "failed": {"Tauc gap, between like materials": "an error in a change of 29%, against a bar of 9% and 24% for predicting no change"}}, "atoms_in_the_cell": {"As": 12, "Ge": 30, "S": 7, "Se": 53}, "density_g_per_cm3": 4.131, "youngs_modulus_gpa": 18.638, "mean_coordination": 2.706, "mean_bond_length_angstrom": 2.382, "formation_energy_ev_per_atom": -0.175, "static_dielectric_constant": 8.637, "refractive_index": 2.576, "tauc_gap_ev": 1.648, "bulk_modulus_gpa": 13.668, "shear_modulus_gpa": 7.322, "electronic_dielectric_constant": 6.347, "hse06_gap_between_levels_at_gamma_ev": 1.134, "failures": [], "structure_from_the_learned_potential": {"cubic_cell_side_angstrom": 14.355, "positions_angstrom": {"As": [[13.122, 5.418, 13.622], [10.291, 12.272, 13.62], [13.85, 7.598, 0.237], [0.286, 12.832, 12.203], [9.306, 10.335, 10.423], [6.967, 5.758, 11.027], [13.618, 5.611, 1.691], [13.736, 4.307, 7.349], [2.287, 1.464, 5.242], [6.101, 10.404, 1.88], [11.646, 1.909, 7.008], [11.391, 4.291, 6.429]], "Ge": [[1.554, 7.308, 12.67], [7.472, 8.587, 5.524], [4.767, 3.414, 2.92], [2.736, 1.697, 11.084], [9.317, 11.673, 6.924], [11.21, 2.033, 9.411], [2.615, 12.314, 11.697], [11.897, 10.185, 5.823], [2.971, 7.3, 5.575], [1.898, 3.886, 4.77], [4.651, 5.186, 11.567], [11.711, 5.592, 9.649], [14.302, 14.272, 10.183], [4.768, 8.884, 11.968], [0.329, 12.426, 2.231], [10.837, 3.66, 2.45], [0.243, 9.615, 4.649], [0.773, 0.395, 13.712], [11.547, 0.35, 2.161], [5.193, 1.998, 6.827], [12.206, 8.717, 11.911], [2.681, 12.434, 8.589], [4.662, 9.677, 6.804], [9.06, 12.338, 1.468], [8.048, 1.833, 7.9], [6.552, 4.575, 0.083], [11.338, 1.279, 14.291], [7.557, 10.52, 3.917], [7.717, 5.327, 3.378], [3.002, 10.602, 0.518]], "S": [[12.212, 3.625, 10.62], [5.607, 5.101, 4.072], [2.71, 1.493, 13.278], [9.431, 10.451, 2.696], [10.389, 3.281, 0.289], [0.769, 2.024, 10.153], [2.701, 10.747, 10.067]], "Se": [[3.804, 13.937, 10.301], [4.166, 12.105, 13.426], [12.484, 2.173, 3.347], [0.533, 13.235, 8.071], [8.456, 11.167, 12.547], [9.995, 5.342, 8.071], [6.307, 0.211, 7.851], [1.527, 7.827, 3.76], [11.453, 5.924, 2.642], [2.534, 4.073, 2.459], [3.913, 11.018, 2.646], [2.703, 8.581, 7.553], [11.861, 8.895, 14.272], [7.468, 12.299, 5.49], [9.321, 14.313, 2.786], [14.095, 4.797, 4.996], [9.9, 9.315, 6.874], [4.592, 1.41, 4.399], [11.364, 12.479, 6.017], [7.736, 6.308, 1.239], [3.141, 5.101, 6.435], [6.72, 9.031, 7.8], [4.365, 3.163, 10.256], [6.711, 12.635, 1.276], [13.696, 6.358, 8.591], [2.907, 1.975, 7.519], [0.646, 10.773, 0.546], [12.344, 12.502, 2.42], [12.463, 9.367, 3.649], [4.283, 5.035, 13.895], [7.785, 4.049, 12.5], [11.699, 10.668, 10.648], [6.765, 3.722, 7.121], [3.313, 7.037, 10.816], [6.912, 7.702, 12.409], [0.135, 8.665, 11.235], [1.056, 4.986, 13.035], [10.738, 6.925, 11.356], [8.911, 3.336, 3.819], [8.913, 2.011, 10.058], [6.225, 2.528, 1.308], [3.444, 8.327, 14.215], [1.379, 0.097, 1.673], [13.926, 9.59, 6.913], [8.805, 12.36, 9.145], [11.961, 14.262, 10.224], [9.579, 0.92, 6.358], [8.719, 6.635, 5.079], [4.186, 12.07, 6.782], [13.429, 2.0, 13.359], [1.164, 11.823, 4.368], [4.99, 8.403, 4.712], [9.645, 0.179, 13.051]]}}, "structure_relaxed_by_dft": {"cubic_cell_side_angstrom": 14.438, "positions_angstrom": {"As": [[13.152, 5.631, 13.586], [10.346, 12.257, 13.677], [13.88, 7.765, 0.366], [0.29, 12.991, 12.399], [9.282, 10.399, 10.49], [6.956, 5.691, 11.221], [13.641, 5.556, 1.553], [13.797, 4.292, 7.248], [2.171, 1.664, 5.45], [6.172, 10.539, 1.981], [11.717, 1.829, 7.105], [11.437, 4.157, 6.339]], "Ge": [[1.394, 7.425, 12.807], [7.144, 8.417, 5.225], [4.82, 3.227, 3.069], [2.687, 1.813, 11.294], [9.435, 11.625, 6.951], [11.275, 2.064, 9.507], [2.628, 12.454, 11.902], [12.069, 10.22, 5.917], [3.239, 7.55, 5.363], [2.019, 4.091, 4.861], [4.584, 5.316, 11.726], [11.77, 5.62, 9.588], [14.336, 14.433, 10.403], [4.866, 8.945, 12.257], [0.388, 12.439, 2.201], [10.907, 3.605, 2.489], [0.338, 9.649, 4.631], [0.76, 0.475, 13.879], [11.694, 0.281, 2.191], [5.21, 1.952, 6.962], [12.229, 8.718, 11.812], [2.638, 12.716, 8.786], [4.822, 10.37, 6.092], [9.158, 12.312, 1.462], [8.083, 1.769, 8.046], [6.385, 4.447, 0.157], [11.431, 1.234, 14.427], [7.66, 10.481, 3.949], [7.762, 5.185, 3.448], [3.23, 10.66, 0.69]], "S": [[12.317, 3.684, 10.623], [5.749, 4.75, 4.334], [2.668, 1.626, 13.492], [9.5, 10.403, 2.645], [10.428, 3.21, 0.34], [0.717, 2.101, 10.352], [2.724, 10.969, 10.206]], "Se": [[3.754, 14.156, 10.558], [4.191, 12.287, 13.623], [12.573, 2.129, 3.409], [0.432, 13.392, 8.328], [8.413, 11.324, 12.599], [10.095, 5.307, 7.955], [6.343, 0.137, 7.935], [1.597, 7.891, 3.658], [11.511, 5.879, 2.608], [2.65, 4.039, 2.548], [4.053, 11.295, 2.828], [2.96, 9.054, 7.106], [11.83, 8.91, 14.173], [7.642, 12.292, 5.502], [9.48, 14.259, 2.82], [14.224, 4.865, 4.928], [10.078, 9.322, 6.87], [4.447, 1.263, 4.612], [11.509, 12.505, 6.15], [7.59, 6.156, 1.312], [3.195, 5.416, 6.449], [6.598, 9.01, 7.413], [4.315, 3.265, 10.438], [6.834, 12.733, 1.254], [13.75, 6.351, 8.501], [2.959, 2.145, 7.694], [0.843, 10.785, 0.565], [12.465, 12.499, 2.367], [12.602, 9.411, 3.714], [4.151, 5.042, 14.042], [7.661, 3.911, 12.685], [11.64, 10.738, 10.686], [6.815, 3.652, 7.261], [3.425, 7.215, 10.946], [7.051, 7.665, 12.525], [14.402, 8.568, 11.029], [0.859, 5.004, 12.779], [10.679, 6.985, 11.18], [8.998, 3.217, 3.85], [8.99, 2.084, 10.17], [6.135, 2.356, 1.343], [3.915, 8.49, 0.148], [1.326, 0.115, 1.744], [14.167, 9.682, 6.916], [8.872, 12.392, 9.142], [11.984, 14.426, 10.424], [9.637, 0.83, 6.527], [8.764, 6.683, 4.969], [3.974, 12.624, 6.928], [13.484, 2.065, 13.526], [1.21, 11.894, 4.346], [5.133, 7.963, 3.959], [9.72, 0.111, 13.211]]}}, "run_times": ["melt and quench on a learned NEP in LAMMPS, and an anneal on PET-MAD-S 1.6, 6 runs (96 to 102 atoms): 746 to 1,309 s each on 4 vCPUs (AMD EPYC, Intel Xeon).", "r²SCAN+rVV10 relaxation in VASP, 6 runs (96 to 102 atoms): 587 to 2,368 s each on 16 vCPUs (AMD EPYC, Intel Xeon).", "r²SCAN response to a field in VASP, 4 runs (96 to 102 atoms): 1,325 to 2,549 s each on 16 vCPUs (AMD EPYC, Intel Xeon).", "r²SCAN+rVV10 force constants in VASP, 4 runs (96 to 102 atoms): 668 to 931 s each on 16 vCPUs (AMD EPYC, Intel Xeon).", "r²SCAN+rVV10 elastic constants in VASP, 6 runs (96 to 102 atoms): 798 to 1,647 s each on 16 vCPUs (AMD EPYC, Intel Xeon).", "HSE06 levels in VASP, 4 runs (96 to 102 atoms): 148 to 238 s each on 16 vCPUs (AMD EPYC, Intel Xeon).", "r²SCAN optical spectrum in VASP, 4 runs (96 to 102 atoms): 532 to 924 s each on 16 vCPUs (AMD EPYC, Intel Xeon)."]}